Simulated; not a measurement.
{"formula": "Mg2(BO3)F", "space_group": "Pnma", "property": "point defect", "of": {"defect": "F on O's site", "site": ["O", "4c", 0.0285, 0.25, 0.8571]}, "method": {"name": "DD-RSH-CAM supercell at one k-point, with the atoms held where r²SCAN left them after a search in PBEsol, and corrected for its size", "program": "VASP 6.6.1, with our DFT code for the band gap and the permittivities, and pydefect 0.10.1 for the correction"}, "notes": ["Charges from +1 to −1 were calculated, in a supercell of 112 atoms whose images lie 11.2 Å apart. There, at one mean-value k-point, away from Γ, VASP relaxed twelve defect structures with PBEsol, and then, with r²SCAN, the best at each charge that the defect held. A relaxation stops, often at its first step in the second functional, once it is predicted to gain under 4 meV more in the first or 8 meV in the second, and that gain is counted. One that runs out of steps may have up to 50 meV left. The size correction (after Kumagai and Oba) uses a static permittivity of 5.9 to 9.1 by axis. Of three sites it is on the one that is lowest at a charge of +1, by 0.37 and 0.47 eV in PBEsol. Its other charges were started only there, and on another site its levels may differ.", "Only the nearest neighbours are listed, so longer bonds may be left out.", "In our tests on nine oxides of Zn, Cd or main-group metals, DD-RSH-CAM's gap was always wider than the measured one, by 0.7 eV on average. So this gap may be too wide, and levels may lie nearer one edge or both than is given.", "The remaining notes are on the crystal's structure and ground state.", "The gap in r²SCAN is typically 20 to 30% too narrow, by our tests."], "caution": "Some of these results are doubtful; see the notes after them.", "values": {"host_band_gap_eV": 9.27, "stable_charges": [1, -1], "transition_levels": [{"charges": "+1/-1", "above_valence_band_eV": 6.79, "below_conduction_band_eV": 2.48}]}, "structure": {"cell": {"a": 9.328, "b": 3.091, "c": 9.41}, "sites": [["Mg", "4c", 0.1017, 0.25, 0.1813], ["Mg", "4c", 0.1345, 0.25, 0.57], ["B", "4c", 0.173, 0.25, 0.87], ["O", "4c", 0.0285, 0.25, 0.8571], ["O", "4c", 0.2387, 0.25, 0.0025], ["O", "4c", 0.2569, 0.25, 0.7483], ["F", "4c", 0.0081, 0.25, 0.39]], "relaxed_in": "r²SCAN", "starting_structure": "a measured one from the Crystallography Open Database"}, "ground_state": {"method": "r²SCAN", "program": "our DFT code", "energy_above_hull_meV_per_atom": 4, "magnetic_order": "none"}, "notes_on_the_results": {"notes": ["VASP then ran DD-RSH-CAM on three of the defect's structures and on the perfect cell, with the atoms held. Those are the states that were stable in r²SCAN or might become so, and the hybrid hasn't tested any other charge. The valence-band top is the perfect cell's highest level, moved by r²SCAN's step from its k-point to the true top, and the gap of 9.3 eV is DD-RSH-CAM's by our DFT code. DD-RSH-CAM's share of exact exchange falls from 100% at short range to 39% at long range, which is the inverse of the crystal's electronic permittivity, and is half way between at 0.3 Å.", "As the Fermi level rises through the gap, the defect's charge goes from +1 to −1. (+1/−1) lies 6.79 eV above the valence-band top and 2.48 eV below the conduction-band bottom. It takes more than one electron at once (negative U), and there the charge 0 lies 0.43 eV higher.", "Counting from the valence-band top, the study from r²SCAN's energies, in HSE06's gap of 6.5 eV, has (+1/−1) at 4.75 eV. That puts (+1/−1) 1.79 eV below HSE06's conduction-band bottom.", "At a charge of +1, it has 1 B at 1.45 Å and 2 Mg at 2.15 Å, where O had 1 B at 1.35 Å and 2 Mg at 2.00 Å. At a charge of −1, it has 2 Mg at 1.93 Å and 1 B at 2.05 Å, where O had 1 B at 1.35 Å and 2 Mg at 2.00 Å, and 2 B atoms have moved 0.6 to 0.8 Å off their sites.", "At a charge of +1, DD-RSH-CAM leaves a force of 0.8 eV/Å, net of any in the perfect cell, on an atom, so that state might gain up to some tenths of an eV by relaxing."], "on_the_method": {"known_error": "This sort of defect wasn't checked systematically, but donors' levels deeper than 0.1 eV were 0.4 eV from measured ones on average, and anion vacancies' 0.2 eV."}}, "run_times": {"this_property": ["Our DFT code, r²SCAN DFPT permittivity and Born charges with their ground state (28 atoms, 32 k-points, further k-points of its own for the field's response): 15 s on 16 vCPUs (AMD EPYC).", "Our DFT code, RPA@r²SCAN dielectric matrix at one q-point with its ground state (28 atoms, 3 k-points, 1,132 empty bands, 150 eV screening cutoff): 23 s on 16 vCPUs (AMD EPYC).", "Our DFT code, DD-RSH-CAM single point (28 atoms, 24 k-points): 58 s on 16 vCPUs (AMD EPYC).", "Our DFT code, DD-RSH-CAM's screened stand-in single point with band energies (28 atoms, 24 k-points, bands at 2 k-points): 1.7 min on 16 vCPUs (AMD EPYC).", "Our DFT code, r²SCAN single point (28 atoms, 32 k-points): 9 s on 4 vCPUs (AMD EPYC).", "Our DFT code, HSE06 single point with band energies (28 atoms, 24 k-points, bands at 2 k-points): 66 s on 16 vCPUs (AMD EPYC).", "Our DFT code, r²SCAN single point with band energies (28 atoms, 108 k-points, bands at 4 k-points): 21 s on 4 vCPUs (AMD EPYC).", "Our DFT code, r²SCAN DFPT Γ-point phonons, permittivity and Born charges with their ground state (28 atoms, 32 k-points, further k-points of its own for the field's response): 67 s on 16 vCPUs (AMD EPYC).", "pydefect, finite-size charge corrections, 13 runs: 2 to 3 s each on 4 vCPUs (AMD EPYC), summing to 31 s.", "Its runs, timed or not, include those on the perfect crystal, and the semilocal search for the defect's structures."]}}